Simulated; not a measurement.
{"title": "Cl₂ breaking the Si–Ge back bond of (*Ge)(*Si)SiCl₂, on Si₀.₅Ge₀.₅(100)-(2×1), with one Cl on each dimer atom (after 1 Cl₂)", "sort": "cleavage of a back bond", "process": "chemical etching, by neutral molecules or atoms in a vacuum, with no ions, light or solvent", "equation": "(*Ge)(*Si)SiCl₂ + Cl₂(g) → (*Si)SiCl₃ + *GeCl", "notation": "A star marks an atom that is bound to the rest of the solid, a dot a dangling bond, and (g) one molecule or atom in the gas.", "surface": "Si₀.₅Ge₀.₅(100)-(2×1), with one Cl on each dimer atom. The surface had already been through (*Ge)(*GeCl)(*Si)SiCl + Cl₂(g) → (*Ge)(*Si)SiCl₂ + *GeCl₂. Each earlier step gave the lowest such product that a search found, whatever its barrier.", "molecules": ["Cl₂, chlorine"], "series": [{"series": "A molecule breaks one of a surface atom's bonds (the proton's relay: none; the surface: Si₀.₅Ge₀.₅(100)-(2×1), with one Cl on each dimer atom; the site: 1; the bond: to *Ge (a back bond); the atom's end groups: Cl₂; the atom's bonds to the solid: 2; the earlier steps: 1 × Cl₂)", "what_changes": "the etchant", "here": "Cl₂"}, {"series": "A molecule breaks one of a surface atom's bonds (the etchant: Cl₂; the proton's relay: none; the surface: Si₀.₅Ge₀.₅(100)-(2×1), with one Cl on each dimer atom; the site: 1; the atom's end groups: Cl₂; the atom's bonds to the solid: 2; the earlier steps: 1 × Cl₂; the kind of bond: one to the solid)", "what_changes": "the bond", "here": "to *Ge (a back bond)"}, {"series": "A molecule breaks one of a surface atom's bonds (the etchant: Cl₂; the proton's relay: none; the atom's end groups: Cl₂; the atom's bonds to the solid: 2; the earlier steps: 1 × Cl₂; the kind of bond: one to the solid)", "what_changes": "the surface and its site, and where an atom has unlike bonds the one that breaks", "here": "Si₀.₅Ge₀.₅(100)-(2×1), with one Cl on each dimer atom; site 1; (*Ge)(*Si)SiCl₂; bond to *Ge (a back bond)"}, {"series": "A molecule breaks one of a surface atom's bonds (the etchant: Cl₂; the proton's relay: none; the surface: Si₀.₅Ge₀.₅(100)-(2×1), with one Cl on each dimer atom; the site: 1; the atom's end groups at first: Cl; the kind of bond: one to the solid; the earlier steps' gas: Cl₂)", "what_changes": "the number of earlier steps on that atom, and where an atom has unlike bonds the one that breaks", "here": "1, (*Ge)(*Si)SiCl₂, bond to *Ge (a back bond)"}, {"series": "A molecule breaks one of a surface atom's bonds (the etchant: X₂; the proton's relay: none; the surface: Si₀.₅Ge₀.₅(100)-(2×1), with one X on each dimer atom; the site: atom 49, (*Ge)(*Si)SiX₂; the bond: to *Ge (a back bond); the atom's end groups: X₂; the atom's bonds to the solid: 2; the earlier steps: 1 × X₂)", "what_changes": "the halogen X", "here": "Cl"}], "method": {"slab": "The slab was cut from the bulk crystal, with 7 atomic layers and an H-capped back. The lowest 2 layers and their H are held. For this record DFT relaxed all but the 32 held atoms of the slab's 82 (Ge₂₈Si₂₈H₁₆Cl₁₀), in a periodic cell of 11.07 by 11.07 Å at 90° (1.22 nm²) that is 27.5 Å high.", "dft": "Plane-wave PAW DFT, with a cutoff of 510 eV (around which the plane waves fade out), a 2×2 mesh of k-points shifted from Γ by 0.5 and 0.5 of a step, Gaussian smearing of 0.01 eV and a dipole correction. Each gas is one molecule in a box, at the same cutoff. Structures were converged on r²SCAN+rVV10's own forces, to 0.03 eV/Å unless a doubt says otherwise, by our optimiser, in which a learned potential only chooses the next point. Each energy is then a single point with a search for lower electronic states, magnetic ones included. The values in HSE06-D3(BJ), rev-vdW-DF2, RPBE and ωB97M-V are such single points on r²SCAN+rVV10's structures, and not those methods' own minima or saddles. RPBE has no dispersion term, so can put a state that dispersion binds, as it does a large adsorbed molecule, far too high.", "search": "Paths were searched with the potential PET-MAD (PET-MAD-S 1.6, learned from r²SCAN without spin), with D3(BJ) added. From 1 choice of reacting atoms it relaxed 108 poses with the bonds half made, tried to climb from 18 of them to saddles, and drove the bonds from 26 other starts, and found 3 paths, repeats included. One of the lowest paths was then tried in DFT. A path, or another reaction altogether, may exist. Beside those counts, a second search from 33 new starts, with another learned potential, offered DFT no further path. Paths that begin after some other reaction were refused. That was so for 21 of the first search's tries, so another reaction may come first. Products with no other broken bond were also sought from every side of the bond. In a further try DFT led the etchant to the bond along 1 open line, which PET-MAD had helped to choose. On a line, one of the etchant's atoms was held near points 0.2 Å apart while the rest relaxed roughly, and was then let go. Saddles were sought freely from the humps of any line that ended as asked. Of 1 start, none gave the step's new bonds with no other change, and 1 took the etchant to another atom or bond.", "zero_point_terms": "They are harmonic, from the vibrations of 10 atoms at and around the reacting bonds, with all the others held.", "warnings": "The optimiser's points go through the program's interface for dynamics, which can warn of a trajectory's energy whenever the search jumps to an unrelated structure. A real change of electronic state at a given structure shows against its single point, and is then listed as a doubt."}, "known_errors": ["Where 17 saddles from the same search were set against experiments, mostly for small molecules on silicon and metals, r²SCAN+rVV10's energy from the gas was off by 0.38 eV on average (70% of their mean size), and too low in 16. Against seven measured activation energies of eliminations from silanes, halodisilanes and germanes in the gas, r²SCAN+rVV10 with zero-point terms was off by 0.18 eV on average (8%), and missed our mark on the changes between like reactions (0.28 eV off, or about 100% of their mean size). On those molecules ωB97M-V (7%) and CCSD(T) (5%) met our marks. The highest step of one atom's removal didn't predict the measured activation energies of eight whole etches of Si and SiO₂, and missed our mark. Three of those, all by halogens or their atoms, had a stage for which no path to a stable product was found, and the other five were off by 0.8 eV on average (about 80%).", "In a random 44 steps with a whole barrier, a harder search from another seed moved that by a mean 0.04 eV (3%), and lowered no highest saddle by over 0.05 eV, but in two it found only a barrier 0.3 or 0.5 eV (5 or 48%) higher. Of eight with a partial or stray path, it lowered one by 1.05 eV (75% of those barriers' mean). Of 11 with no barrier, it gave a saddle in one. ", "Energies are electronic ones, extrapolated to no smearing, with no zero-point, thermal or entropy terms and no spin–orbit coupling. They hold for this slab and coverage, and the slab's size wasn't varied for this case.", "A surface that earlier steps prepared may not be in its lowest form. "], "doubts": ["In this step both of the molecule's halves form new bonds. A step in which one atom is taken and the rest escapes as a radical wasn't searched, and may be easier.", "The alloy is one random arrangement, with each layer half Ge and every dimer Si–Ge, whereas Ge gathers at a real face.", "Some of these results are doubtful; see the notes after them."], "reacting_bonds": {"mechanism_searched": "The reacting Si atom gains Cl, and the Ge atom from which it parts gains Cl.", "where_the_product's_search_began": "directly", "bonds_to_form": ["Si49–Cl83", "Ge41–Cl84"], "bonds_to_break": ["Cl83–Cl84", "Si49–Ge41"]}, "outcome": "No path for this step was found, so the barrier is unknown. The search ended thus: “The etchant had already reacted where the path began.” The product is the lowest that a separate search with the potential found, relaxed by DFT. That was the first search's, and a lower one was then found. But a freer search for the etchant's first reaction there, which has a record of its own, did find a path on which this bond parts.", "values": [{"quantity": "barrier", "definition": "No path was found.", "eV": null}, {"quantity": "adsorption energy", "definition": "The energy of the adsorbed complex less that of the reactants apart. It's negative where the gas binds, before it reacts. Only places near the reacting sites were searched.", "eV": {"r²SCAN+rVV10": -0.2, "HSE06-D3(BJ)": -0.21, "rev-vdW-DF2": -0.18, "RPBE": 0.13, "ωB97M-V": -0.2}, "agreement": "The slab's 4 methods with dispersion agree on the sign, and span 0.03 eV, or 15% of r²SCAN+rVV10's value. RPBE, without dispersion, has the opposite sign to r²SCAN+rVV10.", "zero_point_term_to_add_eV": {"r²SCAN+rVV10": 0.01}}, {"quantity": "reaction energy", "definition": "The energy of the surface after the step less that of the reactants apart. It's negative where the step releases energy.", "eV": {"r²SCAN+rVV10": -1.85, "HSE06-D3(BJ)": -1.77, "rev-vdW-DF2": -1.65, "RPBE": -0.46, "ωB97M-V": -2.01}, "agreement": "The slab's 4 methods with dispersion agree on the sign, and span 0.36 eV, or 19% of r²SCAN+rVV10's value. RPBE, without dispersion, has the same sign as r²SCAN+rVV10.", "zero_point_term_to_add_eV": {"r²SCAN+rVV10": 0.04}}, {"quantity": "reaction energy to the lowest product found", "definition": "The same equation's energy, to the lowest product of a separate search over sites and conformers, which a learned potential proposed and DFT relaxed. No path to that product was calculated. This case's series take this value. Its route or site: directly. In it Ge41 is bonded to Cl84, Ge33, Ge56 and Ge36; Si49 is bonded to Cl83, Cl73, Cl81, Si42 and Cl82; Cl83 is bonded to Si49; Cl84 is bonded to Ge41. The lowest product also has Si49–Cl82 formed, which its energy includes.", "eV": {"r²SCAN+rVV10": -2.27, "HSE06-D3(BJ)": -2.15, "rev-vdW-DF2": -1.96, "RPBE": -0.89, "ωB97M-V": -2.47}, "agreement": "The slab's 4 methods with dispersion agree on the sign, and span 0.51 eV, or 22% of r²SCAN+rVV10's value. RPBE, without dispersion, has the same sign as r²SCAN+rVV10."}], "states": {"about": "All of these are r²SCAN+rVV10's, unless a key names another method. An atom's number is its place in the cell, and a bonded neighbour is any atom within about 1.3 times the sum of the covalent radii, which at a saddle can be a mere contact. Energies count from the surface before the step, with any arriving gas far away. Bader's charges are left out where their basins were doubtful, and on a slab with covalent bonds between like atoms, where their signs can mislead. Löwdin's are on another scale, and are too positive by the electrons that their orbitals miss, as their mean shows. A slab's gap and edges are those of the whole thin slab at its k-points, surface states and underside included, so they aren't the material's own. Those points omit Γ, so they can overstate even the slab's gap, and serve only to compare states. Where a molecule has no bound empty level, its LUMO is a state of its box. The dipole is the whole cell's, and is positive where its positive end is on top.", "in_order": [{"state": "the surface before the step", "is": "a minimum", "lengths_Å": {"Si49–Ge41": 2.37}, "bonded_neighbours_Å": {"Ge41": "Si49 2.37, Ge33 2.41, Ge36 2.41, Ge56 2.43", "Si49": "Cl73 2.04, Cl81 2.06, Si42 2.34, Ge41 2.37"}, "loewdin_charges_e": {"Ge41": -0.05, "Si49": 0.67, "mean of all atoms": 0.04}, "gap_eV": {"r²SCAN+rVV10": 1.39, "HSE06-D3(BJ)": 1.81}, "band_edges_from_the_vacuum_eV": {"r²SCAN+rVV10": {"highest_filled": -6.28, "lowest_empty": -4.89}, "HSE06-D3(BJ)": {"highest_filled": -6.56, "lowest_empty": -4.75}}, "dipole_e_Å": -0.89}, {"state": "the arriving gas", "is": "a molecule of Cl₂", "lengths_Å": {"Cl83–Cl84": 1.99}, "bonded_neighbours_Å": {"Cl83": "Cl84 1.99", "Cl84": "Cl83 1.99"}, "loewdin_charges_e": {"Cl83": 0.05, "Cl84": 0.05, "mean of all atoms": 0.05}, "homo_lumo_gap_eV": {"r²SCAN+rVV10": 3.47, "HSE06-D3(BJ)": 4.75}}, {"state": "the adsorbed complex", "is": "a minimum off the path, the lowest that was found with the gas whole, which may lie at another site", "energy_eV": -0.2, "lengths_Å": {"Cl83–Cl84": 2.0, "Cl84–Cl80": 3.13, "Cl84–Cl73": 3.59}, "bonded_neighbours_Å": {"Cl73": "Si49 2.03", "Cl80": "Ge56 2.17", "Cl83": "Cl84 2.00", "Cl84": "Cl83 2.00"}, "loewdin_charges_e": {"Cl73": -0.17, "Cl80": -0.22, "Cl83": 0.03, "Cl84": 0.04, "mean of all atoms": 0.04}, "gap_eV": {"r²SCAN+rVV10": 1.39, "HSE06-D3(BJ)": 1.82}, "dipole_e_Å": -0.92}, {"state": "the surface after the step", "is": "a minimum", "energy_eV": -1.85, "lengths_Å": {"Si49–Cl83": 2.08, "Ge41–Cl84": 2.26, "Cl83–Cl84": 3.01, "Si49–Ge41": 4.0}, "bonded_neighbours_Å": {"Ge41": "Cl84 2.26, Ge33 2.41, Ge56 2.44, Ge36 2.47", "Si49": "Cl73 2.03, Cl83 2.08, Cl81 2.09, Si42 2.43", "Cl83": "Si49 2.08", "Cl84": "Ge41 2.26"}, "loewdin_charges_e": {"Ge41": 0.24, "Si49": 0.87, "Cl83": -0.16, "Cl84": -0.19, "mean of all atoms": 0.04}, "gap_eV": {"r²SCAN+rVV10": 1.43, "HSE06-D3(BJ)": 1.85}, "band_edges_from_the_vacuum_eV": {"r²SCAN+rVV10": {"highest_filled": -6.26, "lowest_empty": -4.83}, "HSE06-D3(BJ)": {"highest_filled": -6.53, "lowest_empty": -4.68}}, "dipole_e_Å": -0.9}]}, "structures": {"about": "Positions in Å of the reacting groups and the atoms that hold them, with the vacuum along +z. The minima and saddles are r²SCAN+rVV10's. The slab is periodic in its plane, so two bonded atoms may be printed a cell apart.", "the surface before the step": "Ge33 2.67 5.53 12.53; Ge36 5.55 2.83 12.37; Ge41 4.13 4.13 13.84; Si42 6.99 6.86 13.80; Si49 5.54 5.56 15.09; Ge56 3.22 2.25 15.08; Cl73 4.45 6.82 16.25; Cl81 6.54 4.41 16.47", "the surface after the step": "Ge33 2.59 5.45 12.35; Ge36 5.69 2.86 12.56; Ge41 3.90 4.03 13.79; Si42 7.05 6.88 14.08; Si49 6.56 5.81 16.21; Ge56 3.24 2.10 15.12; Cl73 5.60 6.87 17.65; Cl81 8.38 5.49 17.16; Cl83 5.96 3.81 16.20; Cl84 4.03 5.86 15.12"}, "notes_on_the_results": {"doubts": ["The layer is crowded, with a Cl of the reacting atom 3.00 Å from another atom's, and the energies include that strain or its relief."]}, "run_times": ["search for the lowest product with the learned potential PET-MAD and D3(BJ), 2 runs (82 to 84 atoms): 144 to 223 s each on 16 vCPUs (AMD EPYC, Intel Xeon).", "r²SCAN+rVV10 relaxation, with the learned potential PET-MAD choosing the steps, 13 runs (80 to 84 atoms): 36 to 100 s each on 16 vCPUs (AMD EPYC, Intel Xeon).", "r²SCAN+rVV10 single point, with a search for lower electronic states, 16 runs (80 to 84 atoms): 72 to 275 s each on 16 vCPUs (AMD EPYC, Intel Xeon).", "r²SCAN+rVV10 relaxation of a molecule in the DFT code, with the learned potential PET-MAD choosing the steps (2 atoms): 10 s on 8 vCPUs (AMD EPYC).", "r²SCAN+rVV10 single point of a molecule in the DFT code, with a search for lower electronic states (2 atoms): 13 s on 8 vCPUs (AMD EPYC).", "relaxations with the learned potential PET-MAD and D3(BJ) (82 atoms): 105 s on 8 vCPUs (AMD EPYC).", "search for the step's paths with the learned potential PET-MAD and D3(BJ), 2 runs (84 atoms): 817 to 2,993 s each on 16 vCPUs (AMD EPYC, Intel Xeon).", "starts for a second search with the learned potential PET-MAD and D3(BJ), 2 runs (84 atoms): 200 to 425 s each on 8 vCPUs (AMD EPYC).", "searches for saddles and their ends with a learned potential, and not DFT, 2 runs (84 atoms): 38 to 206 s each on one shared H100.", "r²SCAN+rVV10 search for saddles and their ends in the DFT code, with the learned potential PET-MAD choosing the steps, 2 runs (84 atoms): 668 to 798 s each on 16 vCPUs (AMD EPYC).", "rev-vdW-DF2 single point of a molecule in the DFT code, with a search for lower electronic states (2 atoms): 9 s on 8 vCPUs (AMD EPYC).", "RPBE single point of a molecule in the DFT code, with a search for lower electronic states (2 atoms): 5 s on 8 vCPUs (AMD EPYC).", "HSE06-D3(BJ) single point of a molecule in the DFT code, with a search for lower electronic states (2 atoms): 9 s on 8 vCPUs (AMD EPYC).", "ωB97M-V single point of a molecule in the DFT code, with a search for lower electronic states (2 atoms): 19 s on 8 vCPUs (AMD EPYC).", "rev-vdW-DF2 single point, with a search for lower electronic states, 4 runs (82 to 84 atoms): 57 to 94 s each on 16 vCPUs (AMD EPYC, Intel Xeon).", "RPBE single point, with a search for lower electronic states, 4 runs (82 to 84 atoms): 52 to 142 s each on 16 vCPUs (AMD EPYC, Intel Xeon).", "HSE06-D3(BJ) single point, with a search for lower electronic states, 3 runs (82 to 84 atoms): 16 to 18 s each on one H200.", "ωB97M-V single point, with a search for lower electronic states, 3 runs (82 to 84 atoms): 43 to 46 s each on one H200.", "r²SCAN+rVV10 force constants by finite differences in the DFT code, 7 runs (82 to 84 atoms): 489 to 979 s each on 16 vCPUs (AMD EPYC, AMD EPYC 9755, Intel Xeon).", "r²SCAN+rVV10 force constants by finite differences in the DFT code (2 atoms): 23 s on 8 vCPUs (AMD EPYC).", "rev-vdW-DF2 single points on 3 structures in the DFT code, with a search for lower electronic states (84 atoms): 219 s on 16 vCPUs (AMD EPYC).", "RPBE single points on 3 structures in the DFT code, with a search for lower electronic states (84 atoms): 216 s on 16 vCPUs (AMD EPYC).", "HSE06-D3(BJ) single points on 3 structures in the DFT code, with a search for lower electronic states (84 atoms): 47 s on one H200.", "single points of a molecule or a capped cluster in HSE06-D3(BJ), ωB97M-V, r²SCAN+rVV10, in a triple-zeta basis, in the DFT code, 5 runs (2 to 22 atoms): 3 to 330 s each on 8 vCPUs (AMD EPYC, Intel Xeon).", "search for open lines to the bond with the learned potential PET-MAD and D3(BJ) (84 atoms): 700 s on 16 vCPUs (AMD EPYC).", "r²SCAN+rVV10 search for a direct attack in the DFT code, with the learned potential PET-MAD choosing the steps (84 atoms): 2,211 s on 16 vCPUs (Intel Xeon).", "search for an intact product with the learned potential PET-MAD and D3(BJ) (84 atoms): 532 s on 16 vCPUs (AMD EPYC).", "HSE06-D3(BJ) single point, with a search for lower electronic states (84 atoms): 912 s on 16 vCPUs (Intel Xeon).", "ωB97M-V single point, with a search for lower electronic states (84 atoms): 2,176 s on 16 vCPUs (AMD EPYC)."]}